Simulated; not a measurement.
{"formula": "Cd3BeS4", "space_group": "P-43m", "property": "point defect", "of": {"defect": "Ni on Cd's site"}, "method": {"name": "r²SCAN supercell at one k-point, searched from several starting structures in PBEsol, corrected for its size, and set against HSE06's band edges", "program": "VASP 6.6.1, with our DFT code for the band edges and the permittivity, and pydefect 0.10.1 for the correction", "known_error": "Twenty-nine levels of Ti to Cu, nearly all in tetrahedral semiconductors, were 0.2 eV from measured ones on average, but both in gaps of over 3.5 eV were 0.8 too high; formation energies were 0.5 eV off for Schottky and Frenkel pairs, nearly all in halides, and a like calculation of neutral oxygen vacancies was 0.8 eV off."}, "notes": ["Where Ni has a partly filled d or f shell, its levels are less sure, since r²SCAN misplaces such a shell.", "An electron that might trap itself beside it wasn't sought. Only the nearest neighbours are listed, so longer bonds may be left out. HSE06 often makes so wide a gap too narrow, by a few tenths of an eV or, in the widest, by over 2 eV, so levels may lie further from one edge or both than is given, and one just inside the true gap may be missed. The edges' error also passes into the formation energies of charged states, and of those with a shallow or localised carrier.", "The remaining notes are on the crystal's structure and ground state.", "The gap in r²SCAN is typically 20 to 30% too narrow, by our tests."], "caution": "Some of these results are doubtful; see the notes after them.", "values": {"host_band_gap_eV": 2.76, "stable_charges": [1, 0, -1], "transition_levels": [{"charges": "+1/0", "above_valence_band_eV": 0.48, "below_conduction_band_eV": 2.28}, {"charges": "0/-1", "above_valence_band_eV": 2.32, "below_conduction_band_eV": 0.43}], "formation_energy_with_fermi_level_at_valence_band_top_eV": {"+1": -0.04, "0": 0.44, "-1": 2.76}, "formation_energy_with_fermi_level_in_mid_gap_eV": 0.44, "growth_for_these_energies": {"favours_the_defect": "most", "chemical_potentials_from_elements_at_0_K_eV": {"Ni": -0.21, "Cd": -0.86}, "in_equilibrium_with": ["the phases into which the crystal would decompose, in its place", "solid CdS from the Materials Project", "solid NiS"]}, "unpaired_electrons": {"+1": 3, "0": 2, "-1": 1}, "capture_of_a_carrier": {"charge_before": 1, "captures": "electron", "zero_phonon_line_eV": 2.28, "relaxation_energy_eV": 0.49, "mean_phonon_energy_meV": 22, "huang_rhys_factor": 21.9, "classical_barrier_to_nonradiative_capture_eV": 1.61, "emission_peak_if_radiative_eV": 1.79, "emission_width_at_300_K_eV": 0.39}}, "structure": {"cell": {"a": 5.616}, "sites": [["Cd", "3c", 0, 0.5, 0.5], ["Be", "1a", 0, 0, 0], ["S", "4e", 0.2216, 0.2216, 0.2216]], "relaxed_in": "r²SCAN", "starting_structure": "a calculated one from the Alexandria database"}, "ground_state": {"method": "r²SCAN", "program": "our DFT code", "energy_above_hull_meV_per_atom": 51, "magnetic_order": "none"}, "notes_on_the_results": {"notes": ["Charges from +2 to −2 were calculated, in a supercell of 48 atoms whose images lie 9.7 Å apart. There, at one mean-value k-point, away from Γ, VASP relaxed 22 defect structures with PBEsol, and then, with r²SCAN, the best at each charge that the defect held. A relaxation stops, often at its first step in the second functional, once it is predicted to gain under 4 meV more in the first or 8 meV in the second, and that gain is counted. One that runs out of steps may have up to 50 meV left. The size correction (after Kumagai and Oba) uses a static permittivity of 9.0.", "Aligned by the mean electrostatic potential, HSE06's valence-band top lies 0.42 eV below r²SCAN's, and its conduction-band bottom 0.16 eV above r²SCAN's, whose gap is 2.18 eV with the supercell's settings. Unless it is said below, a deep level stays put while those edges move, so its depth changes by that edge's shift.", "At a charge of 0, with two unpaired electrons and 82% of the atoms' spin on one Ni, it has 4 S at 2.30 to 2.35 Å, where Cd had 4 S at 2.54 Å. At a charge of −1, with one unpaired electron and 90% of the atoms' spin on one Ni, it has 4 S at 2.33 Å, where Cd had 4 S at 2.54 Å. At a charge of +1, with three unpaired electrons and 62% of the atoms' spin on one Ni, it has 4 S at 2.27 Å, where Cd had 4 S at 2.54 Å.", "These energies put the crystal 51 meV per atom above its competing phases of other formulas, so it is taken as level with them, which narrows the chemical potentials' range or fixes them.", "At a charge of +1 the defect can capture an electron from the conduction-band bottom, which frees 2.28 eV. The atoms then move, by 2.4 amu^½ Å in mass-weighted distance, and give 0.49 eV to phonons, so the emission peaks at 1.79 eV. Of that relaxation, 0.12 eV is the correction for the cell's size, mostly for the ions' polarisation beyond it. The motion and its forces are only those within the cell. By the forces that set off that motion, the phonons' mean energy is 22 meV, and so the Huang–Rhys factor is 22. That makes the band 0.25 eV wide at half its height in the cold, and 0.39 eV at 300 K. The two states' parabolas cross 1.6 eV up, which is the classical barrier to capture without light. Any error in HSE06's gap passes into these energies. Stiff modes rule the phonons' mean energy, so the Huang–Rhys factor is a lower bound. This isn't the light of a transition within Ni's own d or f shells, which wasn't calculated. In our tests in GaN, this method's emission peaks were 0.15 to 0.9 eV too low.", "With the Fermi level at the valence-band top, the formation energy is 6.70 eV at a charge of −2. By these runs that charge is never stable, and in a larger cell the defect may not keep it.", "With the Fermi level less than 0.04 eV above the valence-band top its energy is below zero, so it would form until it had pushed the Fermi level back. No growth is in equilibrium with so unstable a crystal. Its own atoms' chemical potentials are on average 0.05 eV higher than those that are used, and one element's may be many times that, which would shift the formation energies, but not the levels."]}, "run_times": {"this_property": ["Our DFT code, r²SCAN single point (8 atoms, 54 k-points): 6 s on 4 vCPUs (AMD EPYC).", "Our DFT code, HSE06 single point with band energies (8 atoms, 54 k-points, bands at 2 k-points): 23 s on 16 vCPUs (AMD EPYC).", "Our DFT code, r²SCAN single point with band energies (8 atoms, 5×5×5 k-mesh, bands at 4 k-points): 6 s on 4 vCPUs (AMD EPYC).", "Our DFT code, r²SCAN DFPT Γ-point phonons, permittivity and Born charges with their ground state (8 atoms, 5×5×5 k-mesh, further k-points of its own for the field's response): 24 s on 16 vCPUs (AMD EPYC).", "pydefect, finite-size charge corrections, 24 runs: 1 to 2 s each on 4 vCPUs (AMD EPYC), summing to 47 s.", "Its runs, timed or not, include those on the perfect crystal, and any on an element, but not those behind its hull of competing phases."]}}